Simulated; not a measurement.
{"material": "GaN with B on 4.17% of the cation sites, as a (0001) film at +1% biaxial strain", "series": ["GaN with 2 B on cation sites, in a cell of 48 formula units, as a film: the strain changes", "GaN with n B on cation sites, in a cell of 48 formula units, as a film at +1% strain: the number n changes"], "method": "Plane-wave PAW DFT in our DFT code, with static nuclei, in a neutral periodic cell of 48 formula units, Ga46B2N48. Structures were searched with the learned potential PET-MAD, which also proposed the steps, and relaxed on r²SCAN+rVV10's forces at the k-point (¼, ¼, ¼). Values in r²SCAN, PBEsol and LDA are each relaxed again in that functional, on its own lattice, and HSE06's are single points on the r²SCAN+rVV10 structures. Energies, gaps and charges are taken on four k-points that include Γ, after a search for lower electronic states, which also tries spin in the main method, and in the others if the gap is narrow. A gap is between the last filled and the first empty level there, a defect's included. The smooth cutoff is centred at 570 eV, or 510 eV in HSE06. The film is a bulk cell with no surfaces, whose plane is held at this strain from the same composition's stress-free wurtzite phase (positive is tensile). Its height is free. The cations are in one fixed quasi-random arrangement. Coordinations are Hoppe's effective ones, with their weighted bond lengths. The dopants' and vacancies' sites aren't searched again in the reversed state, so it can differ in energy. Uniform reversal is a climbing elastic band on which the columns of atoms along c are held in step. The atoms are otherwise free. A barrier is its top over the starting state. That top wasn't tested for a second unstable direction, so a lower way may lie beside it. The polarisation is half the charge that a reversal moves along c, by Berry phases. Those phases, and the images' and the reversed state's energies, are at (¼, ¼, ¼). The steepest slope is the field along c at which the band's own path would run downhill throughout. Nothing is relaxed in a field, so it only estimates the intrinsic coercive field. Real films switch by nuclei and moving walls, at lower fields. The free path holds no atoms, and its barrier depends on the cell's size. It was searched with PET-MAD, on which its way between the saddles rests. The other methods have only the saddle that is highest in the main one.", "known_errors": ["The checks against measurements give mean differences, for r²SCAN+rVV10 unless another method is named. Our marks were set beforehand. A value's is in brackets, and changes between compositions or stresses have to be within 50% of their size, with 80% going the right way.", "The polarisation, against the remanent one of AlScN, AlBN, AlYN, AlGdN, GaScN and ZnMgO films: 7% off on 15 values (mark 10%); the changes are 37% off; 6 of 6 go the right way. This met our marks.", "The steepest slope of a uniform reversal's energy against its polarisation, in stress-free cells, against alloy films' coercive fields: 4.0 times as large on 9 values (mark 50%). This missed our marks. In clamped AlScN it's 6 times. Films switch by nuclei and moving walls.", "That slope's relative changes, against those of coercive fields: the changes are 39% off; 12 of 14 go the right way. This met our marks.", "Barriers have no measured values. Other dopants weren't checked, nor the effects of vacancies.", "VASP's r²SCAN+rVV10 differs by 1% on 6 barriers (of 228 meV per formula unit on average).", "In undoped crystals, on 24 barriers (of 409 meV per formula unit on average), the differences from the RPA are 3% for r²SCAN+rVV10, 4% for r²SCAN, 8% for PBEsol, 4% for LDA and 2% for HSE06.", "The free path is searched twice, the second time harder, and the lower sound one is kept. ", "Our DFT code warns that the Berry phases' mesh is coarse, but 2×2×4 k-points changed 7 polarisations by 0.2% at most.", "Another quasi-random arrangement of the dopants changed 12 uniform barriers by 4% on average, and 19 meV per formula unit at most."], "starting_state": {"r²SCAN+rVV10": {"a_A": 3.182, "c_A": 5.109, "c_over_a": 1.606, "mean_u": 0.3789, "least_and_most_buckling_of_a_column_A": [0.59, 0.77], "volume_per_cation_site_A3": 22.4, "by_element": {"Ga": {"coordination": 4.0, "bond_A": 1.951, "bader_charge_e": 1.66}, "B": {"coordination": 4.0, "bond_A": 1.665, "bader_charge_e": 2.19}, "N": {"coordination": 3.8, "bond_A": 1.926, "bader_charge_e": -1.68}}, "mean_stress_in_the_plane_GPa": 4.4}, "gap_eV": {"r²SCAN+rVV10": 2.39, "HSE06": 3.28}}, "uniform_reversal": {"by the layered hexagonal structure": {"motion": "Each buckled layer flattens, and buckles the other way.", "barrier_meV_per_formula_unit": {"r²SCAN+rVV10": 496.5, "r²SCAN": 488.4, "PBEsol": 476.7, "LDA": 501.8, "HSE06": 494.0}, "polarisation_uC_per_cm2": {"r²SCAN+rVV10": 132.7, "r²SCAN": 132.2, "PBEsol": 132.4, "LDA": 135.0}, "steepest_slope_as_a_field_there_and_back_MV_per_cm": {"r²SCAN+rVV10": [40.9, 40.8], "r²SCAN": [39.9, 39.8], "PBEsol": [39.2, 39.2], "LDA": [41.6, 41.6]}, "reversed_state's_energy_meV_per_formula_unit": {"r²SCAN+rVV10": 0.0, "r²SCAN": 0.0, "PBEsol": 0.0, "LDA": 0.0}, "r²SCAN+rVV10": {"anions'_mean_travel_against_the_cations_A": 1.237, "effective_charge_of_an_anion_over_that_travel_e": -3.0, "images": {"charge_switched_uC_per_cm2": [0.0, 4.1, 16.4, 38.2, 67.2, 99.3, 132.7, 166.1, 198.5, 227.6, 249.0, 261.0, 265.4], "energy_meV_per_formula_unit": [0.0, 7.8, 53.6, 170.3, 327.3, 451.5, 497.2, 451.5, 326.5, 168.1, 54.0, 8.8, 0.0], "largest_force_left_eV_per_A": 0.03}}, "top": {"r²SCAN+rVV10": {"a_A": 3.182, "c_A": 5.041, "c_over_a": 1.584, "mean_u": 0.5, "least_and_most_buckling_of_a_column_A": [0.0, 0.0], "volume_per_cation_site_A3": 22.11, "by_element": {"Ga": {"coordination": 3.2, "bond_A": 1.869, "bader_charge_e": 1.7}, "B": {"coordination": 3.0, "bond_A": 1.495, "bader_charge_e": 2.28}, "N": {"coordination": 2.9, "bond_A": 1.823, "bader_charge_e": -1.72}}, "mean_stress_in_the_plane_GPa": -10.5}, "gap_eV": {"r²SCAN+rVV10": 2.43, "HSE06": 3.28}}}}, "lowest_free_path_found": {"search": "PET-MAD relaxed 10 paths, towards 1 reversed state. The one that was kept, by its r²SCAN+rVV10 top, began as the route by the layered hexagonal structure, taken by single columns. It has 22 high summits in PET-MAD, of which r²SCAN+rVV10 refined 1.", "barrier_meV_per_formula_unit": {"r²SCAN+rVV10": 110.8, "r²SCAN": 104.8, "PBEsol": 103.8, "LDA": 111.3, "HSE06": 102.3}, "r²SCAN+rVV10": {"barrier_eV_per_cell": 5.32, "barrier_over_the_lowest_uniform_one": 0.22, "columns_at_the_top": {"under a fifth of the way": 15, "on their way": 1, "over four fifths of the way": 8}}, "top": {"r²SCAN+rVV10": {"a_A": 3.182, "c_A": 5.198, "c_over_a": 1.634, "mean_u": 0.4629, "least_and_most_buckling_of_a_column_A": [-0.81, 0.8], "volume_per_cation_site_A3": 22.79, "by_element": {"Ga": {"coordination": 3.9, "bond_A": 1.944, "bader_charge_e": 1.67}, "B": {"coordination": 4.0, "bond_A": 1.651, "bader_charge_e": 2.21}, "N": {"coordination": 3.8, "bond_A": 1.917, "bader_charge_e": -1.69}}, "mean_stress_in_the_plane_GPa": 2.5}, "gap_eV": {"r²SCAN+rVV10": 2.25, "HSE06": 3.13}}}, "changes": {"from": "GaN with B on 4.17% of the cation sites, as a (0001) film at 0% biaxial strain", "the barrier to uniform reversal by the layered hexagonal structure, in meV per formula unit": {"r²SCAN+rVV10": -42.4, "r²SCAN": -37.7, "PBEsol": -40.4, "LDA": -44.2, "HSE06": -38.8, "methods_agree_on_the_sign": "yes"}, "the barrier on the lowest free path found, in meV per formula unit": {"r²SCAN+rVV10": -5.0, "r²SCAN": -4.7, "PBEsol": -4.6, "LDA": -5.0, "HSE06": -4.8, "methods_agree_on_the_sign": "yes"}, "the polarisation that reverses by the layered hexagonal structure, in μC/cm²": {"r²SCAN+rVV10": -3.8, "r²SCAN": -3.7, "PBEsol": -3.7, "LDA": -4.0, "methods_agree_on_the_sign": "yes"}}, "r²SCAN+rVV10_structure_at_the_top_by_the_layered_hexagonal_structure": {"cell_A": [[9.547, 0.0, 0.0], [0.0, 11.024, 0.0], [0.0, 0.0, 10.083]], "fractional_positions": {"Ga": "0.9965 0.9998 0.9738; 0.1642 0.2507 0.9734; 0.9958 0.1649 0.2330; 0.1676 0.4113 0.2279; 0.0100 0.9980 0.4644; 0.1752 0.2380 0.4654; 0.0000 0.1668 0.7062; 0.1672 0.4163 0.7105; 0.0000 0.4999 0.9832; 0.1656 0.7483 0.9879; 0.9900 0.6687 0.2251; 0.1695 0.9205 0.2089; 0.0042 0.5018 0.4565; 0.1736 0.7614 0.4503; 0.0035 0.6668 0.7157; 0.1683 0.9169 0.7296; 0.3344 0.9990 0.9722; 0.5031 0.2525 0.9751; 0.3385 0.1618 0.2068; 0.5083 0.4257 0.2260; 0.4917 0.2409 0.4636; 0.3325 0.1650 0.7331; 0.4969 0.4142 0.7143; 0.3330 0.4995 0.9846; 0.5023 0.7459 0.9548; 0.3463 0.6682 0.2238; 0.5064 0.9057 0.2038; 0.3336 0.5001 0.4563; 0.4936 0.7609 0.4857; 0.3294 0.6657 0.7167; 0.4977 0.9208 0.7347; 0.6706 0.0009 0.9728; 0.8328 0.2503 0.9790; 0.6664 0.1665 0.2331; 0.8248 0.4287 0.2241; 0.6538 0.9984 0.4656; 0.8324 0.2553 0.4615; 0.6670 0.1672 0.7048; 0.8358 0.4159 0.7160; 0.6675 0.5016 0.9563; 0.8317 0.7498 0.9598; 0.8264 0.9052 0.2391; 0.6615 0.5048 0.4827; 0.8305 0.7462 0.4805; 0.6657 0.6676 0.7173; 0.8344 0.9183 0.7015", "B": "0.3338 0.9988 0.4680; 0.6662 0.6678 0.2215", "N": "0.9963 0.9938 0.2358; 0.1692 0.2432 0.2300; 0.9977 0.1675 0.4633; 0.1698 0.4101 0.4687; 0.0026 0.9997 0.7024; 0.1680 0.2488 0.7088; 0.9994 0.1656 0.9759; 0.1657 0.4166 0.9697; 0.0023 0.4991 0.2262; 0.1683 0.7516 0.2255; 0.0037 0.6728 0.4537; 0.1971 0.9323 0.4670; 0.0006 0.5011 0.7135; 0.1669 0.7512 0.7127; 0.9974 0.6669 0.9871; 0.1614 0.9149 0.9715; 0.3409 0.9942 0.1829; 0.5011 0.2544 0.2288; 0.3345 0.1343 0.4654; 0.4988 0.4123 0.4608; 0.3317 0.0008 0.7575; 0.4974 0.2481 0.7099; 0.3341 0.1714 0.9745; 0.5026 0.4186 0.9794; 0.3327 0.4989 0.2189; 0.5312 0.7362 0.2210; 0.3355 0.6676 0.4540; 0.4688 0.9304 0.4685; 0.3335 0.5005 0.7221; 0.4932 0.7535 0.7195; 0.3348 0.6679 0.9865; 0.5068 0.9131 0.9699; 0.6645 0.9991 0.2354; 0.8302 0.2565 0.2208; 0.6673 0.1677 0.4706; 0.8307 0.4235 0.4594; 0.6652 0.9988 0.7030; 0.8343 0.2500 0.7197; 0.6665 0.1661 0.9674; 0.8320 0.4179 0.9807; 0.6655 0.5323 0.2241; 0.8029 0.7343 0.2225; 0.6591 0.6724 0.5066; 0.8317 0.9151 0.4640; 0.6659 0.4953 0.7149; 0.8386 0.7518 0.7180; 0.6683 0.6658 0.9319; 0.8331 0.9154 0.9767"}}, "run_times": ["one route's r²SCAN+rVV10 relaxations and elastic bands in our DFT code, with starts and steps from PET-MAD (96 atoms): 2,329 s on 8 vCPUs (Intel Xeon).", "a search for paths with PET-MAD, and its r²SCAN+rVV10 saddles in our DFT code, 2 runs (96 atoms): 3,223 to 7,852 s each on 8 vCPUs (AMD EPYC).", "r²SCAN+rVV10 single points in our DFT code, with a search for lower electronic states and Bader charges (96 atoms): 688 s on 8 vCPUs (Intel Xeon).", "the phases, bands and saddle relaxed again in r²SCAN, in our DFT code, with steps from PET-MAD (96 atoms): 1,185 s on 8 vCPUs (Intel Xeon).", "r²SCAN single points in our DFT code, with a search for lower electronic states (96 atoms): 81 s on 8 vCPUs (AMD EPYC).", "the phases, bands and saddle relaxed again in PBEsol, in our DFT code, with steps from PET-MAD (96 atoms): 945 s on 8 vCPUs (Intel Xeon).", "PBEsol single points in our DFT code, with a search for lower electronic states (96 atoms): 228 s on 8 vCPUs (Intel Xeon).", "the phases, bands and saddle relaxed again in LDA, in our DFT code, with steps from PET-MAD (96 atoms): 331 s on 8 vCPUs (AMD EPYC).", "LDA single points in our DFT code, with a search for lower electronic states (96 atoms): 55 s on 8 vCPUs (AMD EPYC).", "HSE06 single points in our DFT code, with a search for lower electronic states (96 atoms): 28 s on one H100.", "r²SCAN+rVV10 single points in our DFT code, with a search for lower electronic states and Berry phases (96 atoms): 169 s on 8 vCPUs (AMD EPYC).", "r²SCAN single points in our DFT code, with a search for lower electronic states and Berry phases (96 atoms): 335 s on 8 vCPUs (Intel Xeon).", "PBEsol single points in our DFT code, with a search for lower electronic states and Berry phases (96 atoms): 287 s on 8 vCPUs (Intel Xeon).", "LDA single points in our DFT code, with a search for lower electronic states and Berry phases (96 atoms): 113 s on 8 vCPUs (AMD EPYC)."]}